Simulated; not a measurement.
{"formula": "Zn2Sn2AsP3", "space_group": "C2", "property": "point defect", "of": {"defect": "O on As's site"}, "method": {"name": "r²SCAN supercell at one k-point, searched from several starting structures in PBEsol, corrected for its size, and set against HSE06's band edges", "program": "VASP 6.6.1, with our DFT code for the band edges and the permittivity, and pydefect 0.10.1 for the correction"}, "notes": ["Charges from +1 to −3 were calculated, in a supercell of 48 atoms whose images lie 10.7 Å apart. There, at one mean-value k-point, away from Γ, VASP relaxed 17 defect structures with PBEsol, and then, with r²SCAN, the best at each charge that the defect held. A relaxation stops, often at its first step in the second functional, once it is predicted to gain under 4 meV more in the first or 8 meV in the second, and that gain is counted. One that runs out of steps may have up to 50 meV left. The size correction (after Kumagai and Oba) uses a static permittivity of 13.2 to 13.7 by axis.", "O₂ is taken as no richer than at 1000 K and 1 bar, and all else is at 0 K.", "Only the nearest neighbours are listed, so longer bonds may be left out."], "structure": {"cell": {"a": 12.781, "b": 5.695, "c": 5.71, "beta": 116.55}, "sites": [["Zn", "4c", 0.1293, 0, 0.8695], ["Sn", "4c", 0.1256, 0.512, 0.379], ["As", "2a", 0, 0.229, 0], ["P", "2b", 0, 0.7797, 0.5], ["P", "4c", 0.2501, 0.2582, 0.7693]], "relaxed_in": "r²SCAN", "starting_structure": "a calculated one from the Open Quantum Materials Database"}, "values": {"host_band_gap_eV": 1.39, "stable_charges": [1, -1], "transition_levels": [{"charges": "+1/-1", "above_valence_band_eV": 0.78, "below_conduction_band_eV": 0.61}], "formation_energy_with_fermi_level_at_valence_band_top_eV": {"+1": 1.26, "0": 2.21, "-1": 2.83, "-2": 4.55, "-3": 6.41}, "formation_energy_with_fermi_level_in_mid_gap_eV": 1.96, "growth_for_these_energies": {"favours_the_defect": "most", "chemical_potentials_from_elements_at_0_K_eV": {"O": -3.29, "As": -0.45}, "in_equilibrium_with": ["elemental Sn", "solid ZnSnAs₂ from the Materials Project", "solid ZnSnP₂ from the Materials Project", "solid Zn₃P₂ from the Materials Project", "solid Zn₃(PO₄)₂ from the Materials Project"]}, "capture_of_a_carrier": {"charge_before": 0, "captures": "electron", "zero_phonon_line_eV": 0.78, "relaxation_energy_eV": 0.53, "mean_phonon_energy_meV": 14, "huang_rhys_factor": 37.9, "classical_barrier_to_nonradiative_capture_eV": 0.03, "emission_peak_if_radiative_eV": null, "emission_width_at_300_K_eV": null}}, "ground_state": {"method": "r²SCAN", "program": "our DFT code", "energy_above_hull_meV_per_atom": 3, "magnetic_order": "none"}, "notes_on_the_results": {"notes": ["Aligned by the mean electrostatic potential, HSE06's valence-band top lies 0.24 eV below r²SCAN's, and its conduction-band bottom 0.15 eV above r²SCAN's, whose gap is 1.00 eV with the supercell's settings. These values leave out spin–orbit coupling, which narrows the ground state's gap by 0.04 eV. Unless it is said below, a deep level stays put while those edges move, so its depth changes by that edge's shift.", "The level (+1/−1) takes more than one electron at once (negative U), and there the charge 0 lies 0.17 eV higher.", "At a charge of +1, it has 2 Sn at 2.07 Å, where As had 2 Zn at 2.47 Å and 2 Sn at 2.60 Å (of which 2 Zn are now 2.95 to 2.98 Å away), and lies 0.6 Å off the site. At a charge of −1, it has 2 Zn at 2.04 Å and 1 Sn at 2.06 Å, where As had 2 Zn at 2.47 Å and 2 Sn at 2.60 Å (of which 1 Sn is now 3.02 Å away), and lies 0.8 Å off the site.", "At a charge of −3 it or the atoms near it can rearrange, but the best such structure that was found misses being stable by 0.79 eV where it comes nearest: it has 2 Zn at 1.93 Å and 1 Sn at 2.24 Å, where As had 2 Zn at 2.47 Å and 2 Sn at 2.60 Å (of which 1 Sn is now 3.23 Å away), and lies 1.0 Å off the site, and one Sn atom has moved 0.7 Å towards the defect's site.", "These energies put the crystal 3 meV per atom above its competing phases of other formulas, which is within the functional's error, so it is taken as level with them, which narrows the chemical potentials' range or fixes them.", "At a charge of 0 the defect can capture an electron from the conduction-band bottom, which frees 0.78 eV. The atoms then move, by 4.8 amu^½ Å in mass-weighted distance, and give 0.53 eV to phonons, so the emission peaks at 0.25 eV. By the forces that set off that motion, the phonons' mean energy is 14 meV, and so the Huang–Rhys factor is 38. That makes the band 0.20 eV wide at half its height in the cold, and 0.39 eV at 300 K. The two states' parabolas cross 0.03 eV up, which is the classical barrier to capture without light. Any error in HSE06's gap passes into these energies. This capture is at the level (0/−1), 0.62 eV above the valence-band top and 0.78 eV below the conduction-band bottom. That isn't among the levels above, since the state at a charge of 0 misses being stable by 0.17 eV where it comes nearest. In that state, with one unpaired electron and 43% of the atoms' spin on two Sn and one O, it has 2 Zn at 2.21 Å and 2 Sn at 2.25 Å, where As had 2 Zn at 2.47 Å and 2 Sn at 2.60 Å. Stiff modes rule the phonons' mean energy, so the Huang–Rhys factor is a lower bound. By these energies so much of what the capture frees goes to phonons that it would hardly give light, so its peak and width are only for information. In our tests in GaN, this method's emission peaks were 0.15 to 0.9 eV too low.", "The remaining notes are on the crystal's structure and ground state.", "At its size, the gap in r²SCAN is typically 20 to 40% too narrow, by our tests, and can be under half the real one."], "on_the_method": {"known_error": "Twenty donors' levels were 0.15 eV from measured ones on average, but the seven deeper than 0.1 eV were 0.4 off and the worst 1.4; formation energies were 0.5 eV off for Schottky and Frenkel pairs, nearly all in halides, and a like calculation of neutral oxygen vacancies was 0.8 eV off."}}, "run_times": {"this_property": ["Our DFT code, r²SCAN single point (8 atoms, 48 k-points): 13 s on 4 vCPUs (Intel Xeon Platinum 8488C).", "Our DFT code, HSE06 single point with band energies (8 atoms, 75 k-points, bands at 3 k-points): 86 s on 16 vCPUs (Intel Xeon).", "Our DFT code, r²SCAN single point with band energies (8 atoms, 5×5×5 k-mesh, bands at 4 k-points): 14 s on 4 vCPUs (Intel Xeon).", "Our DFT code, r²SCAN DFPT Γ-point phonons, permittivity and Born charges with their ground state (8 atoms, 128 k-points, 9×9×9 k-mesh for the density and further k-points of its own for the field's response): 2.2 min on 16 vCPUs (AMD EPYC).", "pydefect, finite-size charge corrections, 20 runs: 2 to 3 s each on 4 vCPUs, summing to 43 s.", "Its runs, timed or not, include those on the perfect crystal, and any on an element, but not those behind its hull of competing phases."]}}